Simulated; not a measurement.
{"formula": "Ni2Si", "space_group": "Pmmn", "property": "band gap", "method": {"name": "HSE06, without phonons or spin–orbit coupling", "program": "dft", "known_error": "In our tests HSE06 closed several narrow gaps, of up to 0.3 eV, and an optical one of 0.75 eV. A zero can also be false where the real crystal has a lower symmetry."}, "values": {"band_gap_eV": 0.0}, "measured": ["Measured on Ni2Si (Pnma): band gap 0 eV (metallic, no gap)."], "structure": {"origin_choice": 2, "cell": {"a": 2.699, "b": 3.753, "c": 6.381}, "sites": [["Ni", "2a", 0.25, 0.25, 0.1094], ["Ni", "2b", 0.25, 0.75, 0.5504], ["Si", "2a", 0.25, 0.25, 0.756]], "relaxed_in": "r²SCAN", "starting_structure": "a calculated one from the Alexandria database"}, "ground_state": {"method": "r²SCAN", "program": "dft", "energy_above_hull_meV_per_atom": 51, "band_gap_eV": 0.0, "magnetic_order": "none"}, "notes_on_the_results": {"notes": ["The remaining notes are on the crystal's structure and ground state.", "The crystal lies 51 meV per atom above another structure of this formula, a measured one (COD 2310985) in space group Pnma."]}, "run_times": {"this_property": ["HSE06 single point with band energies (6 atoms, 256 k-points, bands at 7 k-points): 69 s on 16 vCPUs (AMD EPYC)."]}}